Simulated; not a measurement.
{"formula": "Rb2Hg3ZnF12", "space_group": "R-3m", "property": "orbital make-up of the electronic states", "method": {"name": "r²SCAN, with Löwdin's projections of the states", "program": "our DFT code", "known_error": "In our tests on 61 crystals, our DFT code and VASP agreed within 0.05 eV on a centre and 1 point on a share nine times in ten, but another choice of orbitals often changes a share by 10 to 60% of itself, and typically moves a centre by 0.1 eV, or by 0.3 for an early metal's d and 0.7 for a metal's p."}, "notes": ["Our DFT code projects the states on free atoms' orbitals, made orthogonal by Löwdin's method, and our own script averages over energy, so counts and shares are approximate.", "A shell's centre is the mean energy of the middle 80% of its filled states, over all its element's atoms, and its marks are the means around their 10% and 90% points. Its count includes its share of the bonds, so a formally empty shell has one too.", "What a shell has below the lowest energy that is counted, as in the 2s bands of N, O and F, is left out, so its count can be short.", "In our tests against measurement (in arXiv:1505.05245 and arXiv:2007.11150), r²SCAN put the d states of Zn and Cd 1.6 to 3.2 eV too high.", "Energies are from the Fermi level, and states are counted down to −12 eV, or −17 for Rb 4p, Hg 5d and Zn 3d. A shell may have gaps between its marks, so its centre is a mean and needn't be a level. Weight in a distant band can pull a mark far out, and the centre too.", "Densities of states are of both spins, and are converged to about 5%, except beside narrow peaks and in dips. Those at the Fermi level are averaged over about 0.1 eV, so beside a steep edge they take in its tail.", "The empty d shell of Rb isn't projected on, though those of Ca, Sr and Ba are. So the other atoms' figures take in part of that weight, and can read up to about a fifth higher than they would beside one of those three.", "The rest of the states lies in shells that aren't named, such as most elements' outer s, or in no orbital, as between the atoms. Most metals' empty p shells aren't projected on, so their neighbours' counts and shares take in part of that weight.", "These states are calculated without spin–orbit coupling, which would split Hg 5d and Rb 4p.", "The remaining notes are on the crystal's structure and ground state.", "Without a U, r²SCAN can turn an insulating oxide or halide with moments into a metal.", "r²SCAN can give a metal moments that are too large, or that the real one lacks, and can choose the wrong order."], "caution": "The crystal's structure or ground state is in some doubt; see the notes after the results.", "structure": {"cell": {"a": 7.959, "c": 18.744}, "sites": [["Rb", "6c", 0, 0, 0.3381], ["Hg", "9d", 0.5, 0, 0.5], ["Zn", "3a", 0, 0, 0], ["F", "18h", 0.1198, 0.8802, 0.9431], ["F", "18h", 0.1286, 0.8714, 0.2095]], "relaxed_in": "r²SCAN", "starting_structure": "a calculated one from the Alexandria database"}, "values": {"filled_shells": {"Rb 4p": {"electrons_per_atom": 6.0, "centre_eV": -8.55, "lower_mark_eV": -8.6, "upper_mark_eV": -8.5}, "Hg 5d": {"electrons_per_atom": 9.7, "centre_eV": -4.59, "lower_mark_eV": -6.1, "upper_mark_eV": -1.3}, "Zn 3d": {"electrons_per_atom": 9.8, "centre_eV": -3.93, "lower_mark_eV": -5.4, "upper_mark_eV": -1.5}, "F 2p": {"electrons_per_atom": 5.7, "centre_eV": -2.69, "lower_mark_eV": -5.4, "upper_mark_eV": -1.1}}, "states_at_the_fermi_level_per_eV_per_atom": 0.26, "mean_states_per_eV_per_atom_in_ranges_from_the_fermi_level": {"−1.5 to 0 eV": 0.52, "−0.3 to 0 eV": 0.37, "0 to 0.3 eV": 0.34, "0 to 1.5 eV": 0.074}, "shares_at_the_fermi_level_percent": {"F 2p": 64, "Hg 5d": 29, "Zn 3d": 5, "the rest": 1}, "states_at_the_fermi_level_per_eV_per_atom_of_its_element": {"Hg 5d": 0.46, "Zn 3d": 0.23, "F 2p": 0.25}}, "ground_state": {"method": "r²SCAN", "program": "our DFT code", "energy_above_hull_meV_per_atom": 64, "magnetic_order": "antiferromagnetic", "kind_of_order_is_decided_in_this_method": false}, "notes_on_the_results": {"notes": ["Within 1.5 eV of the Fermi level the density of states, per eV and atom and averaged over about 0.1 eV, is highest (1.10) at −1.25 eV. It stays above half of that from −1.33 to −1.07 eV. Within 1.5 eV of the Fermi level it is lowest (0.000) at the upper end of that range.", "The remaining notes are on the crystal's structure and ground state.", "The magnetic order is undecided, since the lowest states are too close to rank with confidence.", "The ground state's Fermi level lies about 0.3 eV below a gap of about 2.7 eV, with 4 holes between them for every 36 atoms."]}, "run_times": {"this_property": ["Our DFT code, r²SCAN single point with density of states (36 atoms, 6×6×6 k-mesh, 10×10×10 k-mesh for the density of states, spin-polarised): 4.8 min on 16 vCPUs (Intel Xeon)."]}}